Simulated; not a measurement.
{"formula": "EuRu2As2", "space_group": "I4/mmm", "property": "Raman spectrum", "method": {"name": "harmonic modes at Γ, from force constants by displacements in r²SCAN", "program": "The DFT code, with our own scripts for the modes and their symmetries", "known_error": "In our tests on 8 metals, half of 23 measured Raman lines were met within 2.1%, but three were 13 to 15% off."}, "notes": ["Only a few kinds of bond are examined in naming a mode's motion, so it may also stretch others.", "The lines' areas aren't calculated.", "Scattering by magnons is left out.", "The k-points can move a metal's low modes far: in our tests a denser mesh raised one by half in one metal, and made a large imaginary one real in another.", "The remaining notes are on the crystal's structure and ground state.", "r²SCAN puts Eu's filled 4f levels too high, which narrows the gap of a compound of divalent Eu or closes it, and its volume can be 5% too small.", "r²SCAN can choose the wrong magnetic order in a metal."], "caution": "Some of these results are doubtful; see the notes after them.", "structure": {"cell": {"a": 4.172, "c": 10.804}, "sites": [["Eu", "2a", 0, 0, 0], ["Ru", "4d", 0, 0.5, 0.25], ["As", "4e", 0, 0, 0.3627]], "relaxed_in": "r²SCAN", "starting_structure": "a calculated one from the Materials Project"}, "values": {"lines_allowed_by_symmetry": 4, "strongest_line_cm-1": null, "strongest_line_percent_of_area": null, "strongest_line_efficiency_1e-9_per_cm_per_sr": null, "total_efficiency_1e-9_per_cm_per_sr": null, "lines": [{"frequency_cm-1": 148, "symmetry": "B1g", "kinetic_energy_and_motion": "Ru 100%"}, {"frequency_cm-1": 149, "symmetry": "Eg", "kinetic_energy_and_motion": "As 63%, Ru 37%"}, {"frequency_cm-1": 240, "symmetry": "A1g", "kinetic_energy_and_motion": "As 100%"}, {"frequency_cm-1": 278, "symmetry": "Eg", "kinetic_energy_and_motion": "Ru 63%, As 37%; stretches Ru–As"}], "optical_modes_by_where_symmetry_allows_them": {"Raman": "A1g + B1g + 2Eg", "infrared": "2A2u + 2Eu"}}, "ground_state": {"method": "r²SCAN", "program": "dft", "energy_above_hull_meV_per_atom": 0, "magnetic_order": "ferromagnetic"}, "notes_on_the_results": {"notes": ["In r²SCAN the crystal has no gap, so any laser would be in resonance.", "A separate calculation of its harmonic spectrum, by frozen waves, found no imaginary mode at its own wavevectors."]}, "run_times": {"this_property": ["r²SCAN finite-difference Γ-point phonons with their ground state (5 atoms, 972 k-points, spin-polarised): 3.5 min on 16 vCPUs (Intel Xeon)."]}}